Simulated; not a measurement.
{"formula": "Sr2CaAg", "space_group": "P4mm", "property": "Bader charges", "method": {"name": "r²SCAN, with Bader's analysis of the density", "program": "our DFT code", "known_error": "In our tests on over 100 crystals, our DFT code's and VASP's mean charges of an element differed by 0.01 e in the median, and by about 0.3 e at most, in perchlorates, where our DFT code's match a calculation with all the electrons."}, "notes": ["Sites are numbered by element in the order of the structure's list, and are given only where an element's atoms differ by 0.05 e or more.", "A Bader charge is not an oxidation state: in a salt it's usually smaller, and in an alloy it also counts how the atoms share the space.", "Our own script averages the atoms' charges, and gives any maximum of the density on a bond between two like atoms of a non-metal or metalloid to those atoms.", "Electrons between the atoms, as in an electride, count as an atom's unless the density has a maximum there."], "structure": {"cell": {"a": 3.919, "c": 10.179}, "sites": [["Sr", "1a", 0, 0, 0], ["Sr", "1b", 0.5, 0.5, 0.3359], ["Ca", "1a", 0, 0, 0.6429], ["Ag", "1b", 0.5, 0.5, 0.8048]], "relaxed_in": "r²SCAN", "starting_structure": "a calculated one from the Alexandria database"}, "values": {"mean_charges_e": {"Sr": 0.67, "Ca": 0.51, "Ag": -1.84}, "charges_of_unlike_sites_e": {"Sr1": 0.99, "Sr2": 0.35}, "mean_basin_volumes_Å3": {"Sr": 37.3, "Ca": 34.1, "Ag": 47.6}}, "ground_state": {"method": "r²SCAN", "program": "our DFT code", "energy_above_hull_meV_per_atom": 50, "magnetic_order": "none"}, "notes_on_the_results": {"notes": ["The remaining notes are on the crystal's structure and ground state.", "Another structure of this formula, one from Alexandria in space group Pnma, lies 37 meV per atom below the crystal."]}, "run_times": {"this_property": ["Our DFT code, r²SCAN single point with Bader charges (4 atoms, 1,352 k-points): 15 s on 4 vCPUs (AMD EPYC)."]}}